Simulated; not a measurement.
{"formula": "BaGa2Cl8", "space_group": "P2/c", "property": "electric field gradients and quadrupole couplings", "method": {"name": "r²SCAN+rVV10", "program": "dft", "known_error": "In our tests on 74 crystals, 83 quadrupole couplings of various elements lay typically 10% from the measured ones, and within 25% four times in five, though small ones can be far off."}, "notes": ["The gradients are for atoms at rest. Vzz is the tensor's principal value of largest size. A coupling is the size of eQVzz/h, for the isotope's tabulated quadrupole moment Q (Stone, IAEA, INDC(NDS)-0833, 2021). A site's number counts its element's sites in the structure's order.", "The remaining notes are on the crystal's structure and ground state.", "The gap of a halide in r²SCAN+rVV10 is typically 25 to 35% too narrow, by our tests."], "caution": "Some of these results are doubtful; see the notes after them.", "values": {"sites": {"Ba": {"Vzz_1e21_V_per_m2": 4.69, "asymmetry": 0.87, "isotope": "137Ba", "quadrupole_coupling_size_MHz": 26.8, "highest_NQR_line_MHz": 15.0}, "Ga": {"Vzz_1e21_V_per_m2": -1.35, "asymmetry": 1.0, "isotope": "69Ga", "quadrupole_coupling_size_MHz": 5.59, "highest_NQR_line_MHz": 3.22}, "Cl1": {"Vzz_1e21_V_per_m2": 15.3, "asymmetry": 0.16, "Vzz_axis": "towards a neighbouring Ga", "isotope": "35Cl", "quadrupole_coupling_size_MHz": 30.3, "highest_NQR_line_MHz": 15.2}, "Cl2": {"Vzz_1e21_V_per_m2": 17.4, "asymmetry": 0.23, "Vzz_axis": "towards a neighbouring Ga", "isotope": "35Cl", "quadrupole_coupling_size_MHz": 34.3, "highest_NQR_line_MHz": 17.3}, "Cl3": {"Vzz_1e21_V_per_m2": 17.3, "asymmetry": 0.19, "Vzz_axis": "towards a neighbouring Ga", "isotope": "35Cl", "quadrupole_coupling_size_MHz": 34.1, "highest_NQR_line_MHz": 17.2}, "Cl4": {"Vzz_1e21_V_per_m2": 17.0, "asymmetry": 0.27, "Vzz_axis": "towards a neighbouring Ga", "isotope": "35Cl", "quadrupole_coupling_size_MHz": 33.6, "highest_NQR_line_MHz": 17.0}}}, "structure": {"cell": {"a": 7.636, "b": 7.045, "c": 12.456, "beta": 103.67}, "sites": [["Ba", "2e", 0, 0.1388, 0.25], ["Ga", "4g", 0.2163, 0.2843, 0.9497], ["Cl", "4g", 0.0714, 0.213, 0.6043], ["Cl", "4g", 0.2692, 0.4309, 0.3966], ["Cl", "4g", 0.2956, 0.277, 0.1298], ["Cl", "4g", 0.3588, 0.076, 0.8726]], "relaxed_in": "r²SCAN+rVV10", "starting_structure": "a guess, made by putting other elements into another crystal's structure, and relaxing or resizing it with learned potentials"}, "ground_state": {"method": "r²SCAN+rVV10", "program": "dft", "energy_above_hull_meV_per_atom": 0, "magnetic_order": "none"}, "notes_on_the_results": {"notes": ["By Löwdin's projections, Cl2's p orbital along the axis of Vzz holds 1.61 electrons, and the two across it 1.90 each on average; Cl3's p orbital along the axis of Vzz holds 1.61 electrons, and the two across it 1.89 each on average; Cl4's p orbital along the axis of Vzz holds 1.61 electrons, and the two across it 1.89 each on average. These counts move charge from anions to cations, so they compare only between sites with like neighbours, and to about 0.03 electron. In our tests such counts followed large changes of a gradient, but not always those of about 10%.", "Where the asymmetry is near 1, Vzz's sign and axis say little."]}, "run_times": {"this_property": ["r²SCAN+rVV10 single point with electric field gradients (22 atoms, 60 k-points): 29 s on 16 vCPUs (Intel Xeon).", "r²SCAN+rVV10 single point (22 atoms, 60 k-points): 29 s on 16 vCPUs (Intel Xeon).", "Together these used 15 vCPU-minutes."]}}